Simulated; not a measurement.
{"formula": "Y7PdSe5", "space_group": "Cmcm", "property": "plasma frequency and Fermi velocity", "method": {"name": "r²SCAN+rVV10", "program": "The DFT code and BoltzTraP2 26.3.1", "known_error": "In our tests on 28 metals, its plasma frequencies missed the measured ones by 13% in the median and were mostly too high, most of all in the magnets Fe and FeSn, at 1.7 and 2.6 times the measured."}, "notes": ["BoltzTraP2 interpolated the bands from 1170 irreducible k-points. The sums over the Fermi surface are at 300 K, without spin–orbit coupling. The plasma frequency is Drude's, unscreened. All electrons are taken to have one mean free path λ, which isn't calculated. Correlations that make electrons heavier are left out."], "structure": {"cell": {"a": 3.96, "b": 13.285, "c": 24.321}, "sites": [["Y", "4c", 0, 0.4627, 0.25], ["Y", "8f", 0, 0.0896, 0.6154], ["Y", "8f", 0, 0.1984, 0.1806], ["Y", "8f", 0, 0.3611, 0.5377], ["Pd", "4c", 0, 0.8046, 0.25], ["Se", "4a", 0, 0, 0], ["Se", "8f", 0, 0.2782, 0.0712], ["Se", "8f", 0, 0.4453, 0.6429]], "relaxed_in": "r²SCAN+rVV10", "starting_structure": "a calculated one from the Alexandria database"}, "values": {"plasma_frequency_eV": 2.52, "rms_fermi_velocity_1e5_m_per_s": 3.71, "resistivity_times_mean_free_path_1e-16_ohm_m2": 31.0, "lowest_plasma_frequency_eV": 1.84, "highest_plasma_frequency_eV": 3.08, "resistivity_times_mean_free_path_along_best_axis_1e-16_ohm_m2": 21.5, "resistivity_times_mean_free_path_along_worst_axis_1e-16_ohm_m2": 56.4}, "ground_state": {"method": "r²SCAN+rVV10", "program": "dft", "energy_above_hull_meV_per_atom": 13, "magnetic_order": "none"}, "notes_on_the_results": {"notes": ["The plasma frequency is 3.08 eV along a, 2.48 along b and 1.84 along c, with a root mean square of 2.52. On their own k-mesh, these sums have 0.43 states per eV and atom at the Fermi level.", "The resistivity times λ is 21.5 × 10⁻¹⁶ Ω m² along a, 30.9 along b and 56.4 along c, with a harmonic mean of 31.0."]}, "run_times": {"this_property": ["r²SCAN+rVV10 single point with band energies, 10 runs (26 atoms, 80 k-points): from 32 s (bands at 90 k-points) to 3.8 min (bands at 320 k-points) on 16 vCPUs, summing to 24 min.", "BoltzTraP2, band interpolation and Boltzmann transport, 5 runs (26 atoms, 12 bands): from 3 s (44 irreducible k-points) to 9 s (1,170 irreducible k-points) on 4 vCPUs, summing to 23 s.", "Together these used 6.3 vCPU-hours."]}}